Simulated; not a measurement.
{"material": "amorphous Si₁O₀.₈N₀.₈ on GaP", "family": "amorphous insulators on silicon, germanium and other cubic channels", "design": {"channel": "GaP", "host": "Si", "guest": null, "share": 0.5, "nitrogen": 0.5}, "what": "one periodic stack of amorphous Si₁O₀.₈N₀.₈ and GaP(001), with two interfaces", "formula": "Ga48N50O49P40Si56", "method": "A stack is periodic, with two abrupt interfaces on GaP(001), and has no native oxide, interlayer, hydrogen or fixed charge. Both of the channel's faces end in Ga. The insulator has just enough extra anions to take the electrons of the faces' cut bonds. The insulator was melted and quenched between the faces by the learned potential PET-MAD, with every mass set to 25 u, under restraints that keep the channel whole, its back bonds free of anions, the anions apart and the film unpolarised. Then r²SCAN relaxed it for up to about eight steps at one k-point, with the channel's inner planes held, and lined up the two sides by the potentials at their atoms. The insulator's edges are medians over 5 cells of the glass alone, which PET-MAD quenched and r²SCAN relaxed. They are from PBE0 with 1/ε∞ of exact exchange, in one snapshot of PET-MAD's zero-point and 300 K vibrations. The channel's edges are HSE06's at r²SCAN's lattice, with the valence edge raised as spin–orbit coupling raises r²SCAN's. The code is our DFT code, but for the channel's lattice and spin–orbit shift and the glass's ε∞, which are VASP's.", "check_against_measurements": {"summary": "This method failed its check, against internal photoemission from one group on 12 channels and photoemission from seven groups on silicon. Between channels, a change in the insulator's conduction edge over the channel's valence edge was 0.68 eV off (root mean square), where 0.5 was allowed and predicting no change gives 0.70. A change of insulator was 0.69 eV off for electrons, against 0.64, and 0.87 for holes, against 0.92. Without silica, both were about twice as far off as predicting no change. Against internal photoemission, the conduction edges of insulators other than silica lay 0.5 eV too low on silicon, on average, and 0.5 eV too high on germanium. Barriers for holes were 0.7 eV too high on average, and Al₂O₃'s and HfO₂'s on silicon 0.9 to 2.3 eV too high. Nine of the alloy channels weren't compared, SiGe among them. The channel's gap, which the barrier for electrons subtracts, is unchecked, as are the density, the permittivity and the bonds.", "properties": {}}, "caveats": ["The potential feels no long-range field, and it sets where the ions near the interface end up, and so the interface's dipole. Melting eight pairs again in r²SCAN moved their mean barriers by up to 0.7 eV, and the standard errors leave that out.", "A stack has a gap if r²SCAN gives it over 0.3 eV at its one k-point. The others are averaged in, and the mean is unsound if they are the majority.", "By our own rule, a cell is partly crystallised if its cations' strongest Bragg peak is over half a perfect crystal's. Glassy ones have 0.15 to 0.4 of it, and some lie between.", "The hybrid's gaps of these glasses can miss those of real films by about 2 eV either way. Silica's is 9.9 eV against a measured 8.9 (Afanas'ev and Stesmans, 2000)."], "this_stack": {"electron_barrier_ev": 2.831, "hole_barrier_ev": 1.359, "r2scan_gap_at_one_k_point_ev": 1.168}, "mean_of_all_stacks": {"electron_barrier_ev": null, "hole_barrier_ev": null, "percent_with_a_gap": 30.0}, "partly_crystallised": false, "strongest_bragg_peak_of_the_cations": 0.192, "mean_atom_of_the_channel_faces": {"bonds_to_insulator_anions": 1.875, "bonds_to_insulator_cations": 0.188, "bonds_along_the_face": 0.0, "share_with_under_four_bonds": 0.125}, "largest_force_left_ev_angstrom": 0.115, "quench_ps": 13.8, "structure_from_learned_potential": {"lattice_angstrom": [[10.9, 0.0, 0.0], [0.0, 10.9, 0.0], [0.0, 0.0, 32.053]], "sites_fractional": [["Ga", 0.9964, 0.9911, 0.4383], ["Ga", 0.3142, 0.3159, 0.4283], ["Ga", 0.016, 0.5109, 0.4148], ["Ga", 0.2209, 0.7231, 0.4171], ["Ga", 0.5112, 0.9961, 0.4337], ["Ga", 0.7163, 0.2152, 0.4292], ["Ga", 0.5334, 0.5201, 0.4301], ["Ga", 0.7344, 0.736, 0.4207], ["P", 0.14, 0.3663, 0.3844], ["P", 0.3716, 0.1187, 0.3864], ["P", 0.1154, 0.8788, 0.3845], ["P", 0.3836, 0.624, 0.3848], ["P", 0.6265, 0.3711, 0.3838], ["P", 0.8753, 0.1169, 0.3899], ["P", 0.6218, 0.878, 0.3837], ["P", 0.8702, 0.6223, 0.3793], ["Ga", 0.9982, 0.2405, 0.3435], ["Ga", 0.2474, 0.9988, 0.3409], ["Ga", 0.9993, 0.752, 0.3395], ["Ga", 0.2542, 0.5017, 0.3403], ["Ga", 0.5011, 0.2543, 0.3406], ["Ga", 0.7534, 0.002, 0.3423], ["Ga", 0.4986, 0.751, 0.3404], ["Ga", 0.7445, 0.4915, 0.339], ["P", 0.125, 0.125, 0.2976], ["P", 0.375, 0.375, 0.2976], ["P", 0.125, 0.625, 0.2976], ["P", 0.375, 0.875, 0.2976], ["P", 0.625, 0.125, 0.2976], ["P", 0.875, 0.375, 0.2976], ["P", 0.625, 0.625, 0.2976], ["P", 0.875, 0.875, 0.2976], ["Ga", 0.0, 0.0, 0.255], ["Ga", 0.25, 0.25, 0.255], ["Ga", 0.0, 0.5, 0.255], ["Ga", 0.25, 0.75, 0.255], ["Ga", 0.5, 0.0, 0.255], ["Ga", 0.75, 0.25, 0.255], ["Ga", 0.5, 0.5, 0.255], ["Ga", 0.75, 0.75, 0.255], ["P", 0.125, 0.375, 0.2125], ["P", 0.375, 0.125, 0.2125], ["P", 0.125, 0.875, 0.2125], ["P", 0.375, 0.625, 0.2125], ["P", 0.625, 0.375, 0.2125], ["P", 0.875, 0.125, 0.2125], ["P", 0.625, 0.875, 0.2125], ["P", 0.875, 0.625, 0.2125], ["Ga", 0.0, 0.25, 0.17], ["Ga", 0.25, 0.0, 0.17], ["Ga", 0.0, 0.75, 0.17], ["Ga", 0.25, 0.5, 0.17], ["Ga", 0.5, 0.25, 0.17], ["Ga", 0.75, 0.0, 0.17], ["Ga", 0.5, 0.75, 0.17], ["Ga", 0.75, 0.5, 0.17], ["P", 0.125, 0.125, 0.1275], ["P", 0.375, 0.375, 0.1275], ["P", 0.125, 0.625, 0.1275], ["P", 0.375, 0.875, 0.1275], ["P", 0.625, 0.125, 0.1275], ["P", 0.875, 0.375, 0.1275], ["P", 0.625, 0.625, 0.1275], ["P", 0.875, 0.875, 0.1275], ["Ga", 0.9988, 0.996, 0.0861], ["Ga", 0.2561, 0.2514, 0.0852], ["Ga", 0.9951, 0.5043, 0.0873], ["Ga", 0.2449, 0.7555, 0.085], ["Ga", 0.5049, 0.9963, 0.0855], ["Ga", 0.7496, 0.253, 0.0832], ["Ga", 0.5057, 0.4929, 0.084], ["Ga", 0.7545, 0.7516, 0.083], ["P", 0.1289, 0.3899, 0.046], ["P", 0.3951, 0.131, 0.0441], ["P", 0.1156, 0.8783, 0.0397], ["P", 0.3803, 0.631, 0.0463], ["P", 0.6278, 0.3715, 0.0363], ["P", 0.8864, 0.1249, 0.042], ["P", 0.6285, 0.8789, 0.0378], ["P", 0.8858, 0.6272, 0.0418], ["Ga", 0.0303, 0.2447, 0.0054], ["Ga", 0.2567, 0.0135, 0.0084], ["Ga", 0.0175, 0.7342, 0.9914], ["Ga", 0.239, 0.5347, 0.0051], ["Ga", 0.526, 0.2267, 0.9898], ["Ga", 0.7326, 0.0369, 0.0014], ["Ga", 0.5018, 0.7417, 0.9992], ["Ga", 0.7462, 0.5193, 0.9991], ["N", 0.3011, 0.7193, 0.8056], ["Si", 0.5, 0.4966, 0.7815], ["Si", 0.3248, 0.8655, 0.812], ["N", 0.739, 0.6912, 0.7037], ["O", 0.2717, 0.205, 0.805], ["N", 0.5794, 0.4308, 0.586], ["Si", 0.5537, 0.9967, 0.8424], ["Si", 0.5747, 0.6822, 0.7014], ["N", 0.786, 0.4512, 0.7556], ["O", 0.8464, 0.0014, 0.7637], ["O", 0.3691, 0.4017, 0.54], ["N", 0.7173, 0.7902, 0.5277], ["N", 0.8607, 0.4422, 0.8456], ["Si", 0.0837, 0.9287, 0.6692], ["Si", 0.8288, 0.2876, 0.8499], ["Si", 0.7643, 0.4966, 0.809], ["Si", 0.6418, 0.9143, 0.556], ["Si", 0.2014, 0.3897, 0.5491], ["Si", 0.6825, 0.1867, 0.6792], ["O", 0.8233, 0.2172, 0.6586], ["O", 0.0977, 0.9303, 0.6192], ["N", 0.6979, 0.275, 0.8818], ["N", 0.0256, 0.0716, 0.6822], ["N", 0.2046, 0.9801, 0.54], ["Si", 0.6085, 0.1046, 0.5136], ["Si", 0.2618, 0.2686, 0.9496], ["O", 0.3734, 0.7948, 0.5388], ["Si", 0.2419, 0.5979, 0.8273], ["Si", 0.4659, 0.5107, 0.562], ["O", 0.1976, 0.2208, 0.714], ["O", 0.3203, 0.8809, 0.98], ["O", 0.9694, 0.1161, 0.5201], ["O", 0.9098, 0.6591, 0.8837], ["O", 0.547, 0.2432, 0.5226], ["Si", 0.8778, 0.8186, 0.5145], ["O", 0.1865, 0.4634, 0.5957], ["O", 0.7491, 0.9097, 0.6721], ["Si", 0.9447, 0.0713, 0.8815], ["O", 0.3072, 0.6642, 0.6734], ["Si", 0.1838, 0.5338, 0.9207], ["O", 0.2238, 0.8866, 0.6868], ["Si", 0.4303, 0.3066, 0.4989], ["Si", 0.8891, 0.0533, 0.5568], ["N", 0.6069, 0.3311, 0.6715], ["O", 0.9717, 0.2892, 0.9557], ["Si", 0.0483, 0.588, 0.4909], ["N", 0.7471, 0.5314, 0.5244], ["N", 0.1277, 0.0809, 0.4635], ["Si", 0.37, 0.5499, 0.6482], ["O", 0.5207, 0.6056, 0.5282], ["N", 0.3623, 0.9494, 0.4663], ["O", 0.4739, 0.391, 0.7443], ["Si", 0.8229, 0.2974, 0.7519], ["N", 0.5127, 0.9872, 0.5332], ["O", 0.0716, 0.2881, 0.6495], ["Si", 0.6279, 0.4484, 0.6375], ["Si", 0.3229, 0.7419, 0.5825], ["N", 0.9553, 0.2274, 0.8747], ["O", 0.8127, 0.0545, 0.906], ["Si", 0.0418, 0.5462, 0.7087], ["Si", 0.1154, 0.5849, 0.5746], ["N", 0.4416, 0.7125, 0.9431], ["Si", 0.6093, 0.9346, 0.6542], ["O", 0.3099, 0.0697, 0.8969], ["N", 0.162, 0.2515, 0.54], ["Si", 0.5658, 0.6177, 0.93], ["Si", 0.2241, 0.06, 0.7936], ["N", 0.1529, 0.4567, 0.7124], ["N", 0.6095, 0.4581, 0.8203], ["O", 0.9514, 0.4738, 0.4763], ["O", 0.9775, 0.8295, 0.686], ["O", 0.9394, 0.1154, 0.6001], ["O", 0.1901, 0.1795, 0.9845], ["N", 0.3471, 0.4705, 0.8079], ["N", 0.505, 0.816, 0.6825], ["O", 0.8265, 0.3414, 0.5475], ["Si", 0.9754, 0.5393, 0.863], ["O", 0.6849, 0.7039, 0.9145], ["Si", 0.7324, 0.4444, 0.5685], ["O", 0.6159, 0.8811, 0.6049], ["O", 0.3312, 0.9717, 0.7732], ["N", 0.4348, 0.4084, 0.4586], ["O", 0.0679, 0.0196, 0.9051], ["N", 0.5748, 0.6132, 0.752], ["Si", 0.4293, 0.1581, 0.8978], ["O", 0.8299, 0.5373, 0.9502], ["O", 0.6069, 0.6082, 0.9825], ["O", 0.8421, 0.7264, 0.6294], ["Si", 0.0642, 0.1558, 0.7258], ["N", 0.5568, 0.0663, 0.8905], ["O", 0.0035, 0.6431, 0.7423], ["O", 0.3522, 0.8412, 0.6189], ["N", 0.9496, 0.901, 0.5539], ["N", 0.5485, 0.4848, 0.9077], ["O", 0.176, 0.2611, 0.9086], ["N", 0.1142, 0.6232, 0.4455], ["Si", 0.3619, 0.936, 0.5211], ["N", 0.1649, 0.7334, 0.5781], ["Si", 0.2799, 0.0781, 0.453], ["O", 0.2511, 0.4272, 0.9551], ["N", 0.3844, 0.5993, 0.5966], ["Si", 0.2004, 0.973, 0.8859], ["Si", 0.1218, 0.1202, 0.5177], ["Si", 0.8347, 0.7926, 0.6748], ["Si", 0.3482, 0.3197, 0.8224], ["Si", 0.7408, 0.6055, 0.7478], ["N", 0.7183, 0.1933, 0.732], ["O", 0.9352, 0.0017, 0.8381], ["Si", 0.8845, 0.5856, 0.6269], ["N", 0.5252, 0.5468, 0.6688], ["O", 0.9742, 0.5722, 0.588], ["N", 0.586, 0.08, 0.6627], ["N", 0.6373, 0.6425, 0.4558], ["O", 0.9986, 0.8256, 0.7905], ["Si", 0.1861, 0.3392, 0.6815], ["N", 0.6609, 0.1438, 0.9645], ["Si", 0.9631, 0.1764, 0.6458], ["O", 0.4491, 0.8946, 0.8412], ["N", 0.085, 0.0649, 0.7693], ["N", 0.814, 0.6464, 0.795], ["O", 0.9601, 0.6922, 0.5113], ["Si", 0.6877, 0.1396, 0.9111], ["Si", 0.1039, 0.8855, 0.5708], ["N", 0.3407, 0.3986, 0.6657], ["N", 0.8111, 0.2297, 0.8012], ["Si", 0.3458, 0.8121, 0.6688], ["N", 0.7326, 0.0466, 0.5457], ["O", 0.2308, 0.8396, 0.9062], ["N", 0.3326, 0.2063, 0.4767], ["N", 0.2064, 0.9592, 0.8343], ["N", 0.1804, 0.6529, 0.9605], ["N", 0.4107, 0.2312, 0.9452], ["Si", 0.2996, 0.7735, 0.9449], ["O", 0.8958, 0.7742, 0.955], ["O", 0.8868, 0.8808, 0.4671], ["Si", 0.0325, 0.3106, 0.9107], ["N", 0.1406, 0.5237, 0.5265], ["Si", 0.9735, 0.6801, 0.7905], ["O", 0.9628, 0.2661, 0.7342], ["Si", 0.7381, 0.1029, 0.7759], ["Si", 0.9684, 0.9708, 0.79], ["Si", 0.8277, 0.413, 0.5007], ["O", 0.2588, 0.5767, 0.8799], ["Si", 0.5771, 0.3858, 0.8708], ["N", 0.7702, 0.4857, 0.6193], ["Si", 0.6546, 0.65, 0.5086], ["N", 0.6257, 0.0983, 0.4604], ["Si", 0.4794, 0.3932, 0.6937], ["N", 0.0544, 0.4649, 0.9018], ["N", 0.6291, 0.0371, 0.803], ["Si", 0.8271, 0.6693, 0.9261], ["N", 0.4432, 0.2814, 0.8611], ["O", 0.7731, 0.3262, 0.4666], ["O", 0.9526, 0.5542, 0.6701], ["N", 0.0713, 0.5938, 0.8236]]}, "structure_after_r2scan": {"lattice_angstrom": [[10.9, 0.0, 0.0], [0.0, 10.9, 0.0], [0.0, 0.0, 32.053]], "sites_fractional": [["Ga", 0.9936, 0.9902, 0.434], ["Ga", 0.3098, 0.317, 0.4269], ["Ga", 0.0121, 0.5127, 0.4138], ["Ga", 0.2197, 0.723, 0.4186], ["Ga", 0.5048, 0.995, 0.4318], ["Ga", 0.7095, 0.2145, 0.4284], ["Ga", 0.5339, 0.5225, 0.4298], ["Ga", 0.748, 0.7535, 0.4274], ["P", 0.1372, 0.3683, 0.3839], ["P", 0.3684, 0.1182, 0.3847], ["P", 0.1148, 0.8753, 0.3834], ["P", 0.3821, 0.6256, 0.385], ["P", 0.625, 0.3721, 0.383], ["P", 0.8706, 0.118, 0.389], ["P", 0.6229, 0.8759, 0.3843], ["P", 0.8655, 0.6265, 0.3804], ["Ga", 0.9976, 0.2413, 0.3432], ["Ga", 0.2465, 0.9977, 0.3404], ["Ga", 0.9966, 0.7486, 0.3394], ["Ga", 0.2543, 0.5029, 0.3405], ["Ga", 0.4996, 0.2534, 0.3408], ["Ga", 0.7502, 0.0002, 0.3421], ["Ga", 0.5, 0.7513, 0.3409], ["Ga", 0.7453, 0.4934, 0.3394], ["P", 0.125, 0.125, 0.2976], ["P", 0.375, 0.375, 0.2976], ["P", 0.125, 0.625, 0.2976], ["P", 0.375, 0.875, 0.2976], ["P", 0.625, 0.125, 0.2976], ["P", 0.875, 0.375, 0.2976], ["P", 0.625, 0.625, 0.2976], ["P", 0.875, 0.875, 0.2976], ["Ga", 0.0, 0.0, 0.255], ["Ga", 0.25, 0.25, 0.255], ["Ga", 0.0, 0.5, 0.255], ["Ga", 0.25, 0.75, 0.255], ["Ga", 0.5, 0.0, 0.255], ["Ga", 0.75, 0.25, 0.255], ["Ga", 0.5, 0.5, 0.255], ["Ga", 0.75, 0.75, 0.255], ["P", 0.125, 0.375, 0.2125], ["P", 0.375, 0.125, 0.2125], ["P", 0.125, 0.875, 0.2125], ["P", 0.375, 0.625, 0.2125], ["P", 0.625, 0.375, 0.2125], ["P", 0.875, 0.125, 0.2125], ["P", 0.625, 0.875, 0.2125], ["P", 0.875, 0.625, 0.2125], ["Ga", 0.0, 0.25, 0.17], ["Ga", 0.25, 0.0, 0.17], ["Ga", 0.0, 0.75, 0.17], ["Ga", 0.25, 0.5, 0.17], ["Ga", 0.5, 0.25, 0.17], ["Ga", 0.75, 0.0, 0.17], ["Ga", 0.5, 0.75, 0.17], ["Ga", 0.75, 0.5, 0.17], ["P", 0.125, 0.125, 0.1275], ["P", 0.375, 0.375, 0.1275], ["P", 0.125, 0.625, 0.1275], ["P", 0.375, 0.875, 0.1275], ["P", 0.625, 0.125, 0.1275], ["P", 0.875, 0.375, 0.1275], ["P", 0.625, 0.625, 0.1275], ["P", 0.875, 0.875, 0.1275], ["Ga", 0.9974, 0.997, 0.0856], ["Ga", 0.2559, 0.2509, 0.0849], ["Ga", 0.9957, 0.5039, 0.0868], ["Ga", 0.244, 0.7556, 0.0846], ["Ga", 0.5047, 0.9966, 0.0849], ["Ga", 0.7487, 0.2529, 0.083], ["Ga", 0.5051, 0.4937, 0.0837], ["Ga", 0.7542, 0.7516, 0.0826], ["P", 0.1288, 0.3888, 0.0454], ["P", 0.3925, 0.1302, 0.043], ["P", 0.1123, 0.8761, 0.0394], ["P", 0.3789, 0.6312, 0.0456], ["P", 0.6259, 0.3709, 0.0359], ["P", 0.8847, 0.1259, 0.0413], ["P", 0.6278, 0.8781, 0.0368], ["P", 0.8848, 0.6262, 0.041], ["Ga", 0.0287, 0.2448, 0.0044], ["Ga", 0.2538, 0.0099, 0.0081], ["Ga", 0.0155, 0.7315, 0.9897], ["Ga", 0.2376, 0.5339, 0.004], ["Ga", 0.5223, 0.2265, 0.9885], ["Ga", 0.7313, 0.0375, 1.0], ["Ga", 0.4989, 0.7414, 0.9978], ["Ga", 0.743, 0.5189, 0.9982], ["N", 0.2929, 0.7201, 0.8053], ["Si", 0.4906, 0.4931, 0.7803], ["Si", 0.3155, 0.8663, 0.8119], ["N", 0.7268, 0.6857, 0.7015], ["O", 0.2595, 0.2052, 0.8045], ["N", 0.5703, 0.4274, 0.5842], ["Si", 0.5466, 0.9941, 0.8424], ["Si", 0.563, 0.6766, 0.6997], ["N", 0.7786, 0.4474, 0.7536], ["O", 0.8366, 0.998, 0.7638], ["O", 0.3604, 0.3985, 0.5374], ["N", 0.7063, 0.7856, 0.5273], ["N", 0.8553, 0.4394, 0.8436], ["Si", 0.071, 0.922, 0.6668], ["Si", 0.8227, 0.2854, 0.8487], ["Si", 0.7575, 0.4925, 0.8073], ["Si", 0.6305, 0.911, 0.5548], ["Si", 0.1931, 0.3837, 0.5479], ["Si", 0.6706, 0.1801, 0.6783], ["O", 0.8109, 0.2087, 0.657], ["O", 0.0834, 0.9235, 0.6166], ["N", 0.6918, 0.2731, 0.8803], ["N", 0.0147, 0.0646, 0.6804], ["N", 0.1944, 0.9738, 0.5372], ["Si", 0.5999, 0.101, 0.512], ["Si", 0.2568, 0.2678, 0.9485], ["O", 0.3645, 0.7896, 0.5364], ["Si", 0.2342, 0.598, 0.8265], ["Si", 0.4569, 0.5064, 0.5603], ["O", 0.1859, 0.2146, 0.712], ["O", 0.318, 0.8785, 0.9796], ["O", 0.96, 0.1114, 0.5177], ["O", 0.9016, 0.6568, 0.8822], ["O", 0.5393, 0.2394, 0.5211], ["Si", 0.8642, 0.8097, 0.5138], ["O", 0.18, 0.4564, 0.5944], ["O", 0.7379, 0.9022, 0.6685], ["Si", 0.9393, 0.0702, 0.8813], ["O", 0.2947, 0.6585, 0.6702], ["Si", 0.177, 0.533, 0.9197], ["O", 0.211, 0.8799, 0.6839], ["Si", 0.4242, 0.3045, 0.4971], ["Si", 0.8795, 0.0494, 0.5549], ["N", 0.5962, 0.3246, 0.6703], ["O", 0.9677, 0.288, 0.9549], ["Si", 0.0409, 0.5842, 0.4903], ["N", 0.7387, 0.5279, 0.5235], ["N", 0.1209, 0.0783, 0.4613], ["Si", 0.3588, 0.543, 0.6463], ["O", 0.5107, 0.5976, 0.525], ["N", 0.3538, 0.9461, 0.4639], ["O", 0.4635, 0.3877, 0.7429], ["Si", 0.8123, 0.2923, 0.7504], ["N", 0.5033, 0.983, 0.5305], ["O", 0.0594, 0.2823, 0.6476], ["Si", 0.6178, 0.441, 0.6362], ["Si", 0.3135, 0.7365, 0.5802], ["N", 0.95, 0.226, 0.8736], ["O", 0.8072, 0.0537, 0.9056], ["Si", 0.0293, 0.5392, 0.7088], ["Si", 0.1069, 0.5781, 0.5739], ["N", 0.437, 0.7104, 0.9421], ["Si", 0.5964, 0.9285, 0.6529], ["O", 0.3043, 0.0684, 0.8975], ["N", 0.157, 0.2449, 0.5381], ["Si", 0.5614, 0.6153, 0.9292], ["Si", 0.214, 0.0598, 0.7933], ["N", 0.1427, 0.4519, 0.7101], ["N", 0.6023, 0.454, 0.8185], ["O", 0.9436, 0.4721, 0.4745], ["O", 0.9651, 0.8216, 0.6823], ["O", 0.929, 0.1106, 0.5981], ["O", 0.1873, 0.1799, 0.9839], ["N", 0.339, 0.4692, 0.8073], ["N", 0.4929, 0.8096, 0.6799], ["O", 0.8187, 0.337, 0.5454], ["Si", 0.9683, 0.5373, 0.8618], ["O", 0.6801, 0.7034, 0.9143], ["Si", 0.7237, 0.4382, 0.5672], ["O", 0.6018, 0.8771, 0.6031], ["O", 0.321, 0.9714, 0.7728], ["N", 0.4339, 0.4053, 0.4563], ["O", 0.0618, 0.0197, 0.9054], ["N", 0.5643, 0.6088, 0.7502], ["Si", 0.4236, 0.1573, 0.8972], ["O", 0.8269, 0.5368, 0.9494], ["O", 0.6017, 0.6049, 0.9817], ["O", 0.8281, 0.7155, 0.6269], ["Si", 0.0532, 0.1496, 0.7242], ["N", 0.5513, 0.0654, 0.8902], ["O", 0.0003, 0.6425, 0.7414], ["O", 0.34, 0.8366, 0.6164], ["N", 0.94, 0.8975, 0.5501], ["N", 0.5447, 0.4835, 0.9061], ["O", 0.1713, 0.2607, 0.9074], ["N", 0.1091, 0.6236, 0.4455], ["Si", 0.3522, 0.9308, 0.5191], ["N", 0.1558, 0.7275, 0.575], ["Si", 0.2738, 0.0772, 0.4521], ["O", 0.2445, 0.4266, 0.9539], ["N", 0.3753, 0.5945, 0.5945], ["Si", 0.1941, 0.9729, 0.886], ["Si", 0.1126, 0.1147, 0.5164], ["Si", 0.8222, 0.7845, 0.6719], ["Si", 0.3383, 0.3185, 0.8222], ["Si", 0.7305, 0.6017, 0.746], ["N", 0.7068, 0.1876, 0.7312], ["O", 0.9294, 0.9999, 0.838], ["Si", 0.8742, 0.5751, 0.6267], ["N", 0.5142, 0.5403, 0.667], ["O", 0.9678, 0.5637, 0.5887], ["N", 0.5744, 0.0744, 0.661], ["N", 0.6365, 0.6465, 0.4547], ["O", 0.9896, 0.8235, 0.7893], ["Si", 0.1748, 0.3332, 0.6799], ["N", 0.6578, 0.1448, 0.9637], ["Si", 0.9513, 0.1701, 0.6445], ["O", 0.4392, 0.8949, 0.8413], ["N", 0.0753, 0.0615, 0.7683], ["N", 0.8063, 0.6421, 0.7927], ["O", 0.9504, 0.6866, 0.5107], ["Si", 0.6824, 0.1394, 0.9103], ["Si", 0.0937, 0.8793, 0.5685], ["N", 0.3298, 0.3929, 0.6641], ["N", 0.8008, 0.2278, 0.8001], ["Si", 0.3335, 0.806, 0.6663], ["N", 0.7229, 0.0417, 0.5436], ["O", 0.2241, 0.8393, 0.9063], ["N", 0.3257, 0.2062, 0.4745], ["N", 0.1979, 0.9601, 0.8343], ["N", 0.1761, 0.6517, 0.9598], ["N", 0.4062, 0.2321, 0.9443], ["Si", 0.2954, 0.772, 0.9442], ["O", 0.8932, 0.7732, 0.9537], ["O", 0.8643, 0.8589, 0.4626], ["Si", 0.0275, 0.3092, 0.9097], ["N", 0.1303, 0.5162, 0.5256], ["Si", 0.9656, 0.678, 0.7893], ["O", 0.9506, 0.259, 0.7319], ["Si", 0.7283, 0.0995, 0.7756], ["Si", 0.9596, 0.9686, 0.7896], ["Si", 0.8204, 0.412, 0.4994], ["O", 0.2517, 0.5774, 0.8792], ["Si", 0.5711, 0.3838, 0.8691], ["N", 0.7618, 0.4742, 0.6182], ["Si", 0.6457, 0.6457, 0.5076], ["N", 0.6195, 0.096, 0.4588], ["Si", 0.4686, 0.3879, 0.6924], ["N", 0.0486, 0.4635, 0.9005], ["N", 0.6196, 0.0307, 0.8021], ["Si", 0.8225, 0.6687, 0.9253], ["N", 0.4364, 0.2791, 0.8599], ["O", 0.765, 0.3289, 0.4644], ["O", 0.9361, 0.5487, 0.6712], ["N", 0.064, 0.5929, 0.8227]]}, "definitions": "The barrier for holes is the channel's valence edge less the insulator's, and that for electrons is the insulator's conduction edge less the channel's. By our own rule, the glass's valence edge passes over one filled level for every 20 anions, which in oxides usually puts it 0.2 to 0.7 eV under the highest, and with nitrogen can put it further. Its conduction edge passes over up to as many empty levels that are spread over fewer than ten atoms.", "notes_on_the_results": {"why_null": "Most of this design's stacks have no gap, so charge can cross their interfaces and pin the line-up. The mean barriers are left null, as are those of each stack with no gap."}, "run_times": ["r²SCAN and HSE06 on the channel's crystal in our DFT code (8 atoms): 15 s on 16 vCPUs (AMD EPYC).", "melt, quench and vibrations of the glass with PET-MAD, 6 runs (125 atoms): 1,807 to 3,124 s each on 4 vCPUs (AMD EPYC).", "r²SCAN relaxation of the glass in our DFT code, 5 runs (125 atoms): 89 to 434 s each on 16 vCPUs (AMD EPYC).", "levels of the glass in our DFT code, once with HSE06 and twice with dielectric-dependent PBE0, 5 runs (125 atoms): 281 to 481 s each on 16 vCPUs (AMD EPYC, Intel Xeon).", "r²SCAN relaxation of the glass in our DFT code, with no result: 279 s on 16 vCPUs (AMD EPYC).", "melt and quench of the insulator on the channel with PET-MAD, 10 runs (243 atoms): 512 to 3,422 s each on 16 vCPUs (AMD EPYC, Intel Xeon).", "r²SCAN relaxation of the stack in our DFT code, 10 runs (243 atoms): 163 to 437 s each on 16 vCPUs (AMD EPYC, Intel Xeon)."]}